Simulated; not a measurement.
{"formula": "Y3O3Se", "space_group": "R-3", "property": "spin–orbit splittings at the band edges", "method": {"name": "r²SCAN with spin–orbit coupling", "program": "dft", "known_error": "In our tests on 11 semiconductors with no atom heavier than tellurium, r²SCAN's split-off energies were typically 5% under the measured ones (in Carrier and Wei, arXiv:cond-mat/0403409), while its gaps are usually too narrow, and its spin splittings have had only one test against measurement (Sakano et al., arXiv:1205.3005)."}, "notes": ["The bands, and so the gap, were made self-consistent with spin–orbit coupling, with no atom moved.", "The crystal has an inversion, which with time reversal keeps every level twofold, so no band's spins are split.", "Coordinates of k are in the reciprocal axes of the conventional cell."], "structure": {"cell": {"a": 6.583, "c": 20.246}, "sites": [["Y", "18f", -0.0001, 0.3304, 0.4038], ["O", "18f", 0.0001, 0.3325, 0.6241], ["Se", "6c", 0, 0, 0.1667]], "relaxed_in": "r²SCAN", "starting_structure": "a calculated one from the Alexandria database"}, "values": {"r²SCAN_gap_without_the_coupling_eV": 0.67, "r²SCAN_gap_with_the_coupling_eV": 0.67, "valence_top_at": "near k = (0.43, 0.04, 0.82)", "conduction_bottom_at": "zone-boundary point k = (0, 0, 1.5)", "valence_spin_splitting_meV": 0, "valence_spin_splitting_coefficient_α_eV_Å": 0, "conduction_spin_splitting_meV": 0, "conduction_spin_splitting_coefficient_α_eV_Å": 0}, "ground_state": {"method": "r²SCAN", "program": "dft", "energy_above_hull_meV_per_atom": 34, "magnetic_order": "none"}, "notes_on_the_results": {"notes": ["Without the coupling, neither edge is a threefold level that lies clear of the other bands, so no split-off energy is given.", "The remaining notes are on the crystal's structure and ground state.", "At its size, the gap in r²SCAN is typically 20 to 40% too narrow, by our tests, and can be under half the real one."]}, "run_times": {"this_property": ["r²SCAN+SOC single point with band energies (14 atoms, 4×4×4 k-mesh, with a search for the band edges over many further k-points): 11 s on 16 vCPUs (AMD EPYC)."]}}